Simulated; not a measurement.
{"title": "Ligand's removal by a hydrogen atom, on α-cristobalite SiO₂(101) with 4.9 single silanols per nm²: first GeI₄ binds at O–H and loses I as HI; and in this step an H atom takes the grafted group's I, as HI", "sort": "ligand's removal by a hydrogen atom", "process": "Steps of this sort occur in a plasma's half-cycle of atomic layer deposition. These molecules and this surface are one of many combinations that were calculated for comparison, and need not be a working process.", "equation": "O–GeI₃* + H → O–GeI₂* + HI", "notation": "A star marks what is bound to the surface. The atoms before a grafted atom count the surface's hydrogens that its ligands have taken, and it may be bonded to more.", "surface": "α-cristobalite SiO₂(101) with 4.9 single silanols per nm², carrying the product of O–H* + GeI₄ → O–GeI₃* + HI. Its Ge atom is bonded to one O of the face's own", "molecules": ["GeI₄, germanium tetraiodide", "H, hydrogen atom", "HI, hydrogen iodide"], "series": [{"series": "on α-cristobalite SiO₂(101) with 4.9 single silanols per nm²: first MI₄ binds at O–H and loses I as HI; and in this step an H atom takes the grafted group's I, as HI", "what_changes": "the central atom M", "here": "Ge"}, {"series": "on α-cristobalite SiO₂(101) with 4.9 single silanols per nm²: first GeL₄ binds at O–H and loses L as HL; and in this step an H atom takes the grafted group's L, as HL", "what_changes": "the ligand L", "here": "I"}], "method": {"slab": "The slab was cut from the bulk crystal, with two sheets of tetrahedra. Its lowest layers are held at the bulk's places, and their cut bonds are capped with H. Its top was annealed with the learned potential PET-MAD-S 1.6, and r²SCAN+rVV10 then chose among several forms. The cell has r²SCAN+rVV10's own lattice constants. For this record DFT relaxed all but the 40 held atoms of the slab's 115 (GeSi₃₂H₁₅O₆₄I₃), in a periodic cell of 12.86 by 12.86 Å at 99° (1.63 nm²) that is 25 Å high. Any DFT that went into making the slab beforehand, as for its lattice constants, was done in our DFT code, another plane-wave PAW code.", "dft": "Plane-wave PAW DFT in VASP 6.6.1, with a cutoff of 500 eV, the Γ point alone, Gaussian smearing of 0.01 eV and a dipole correction. Each gas is one molecule in a box, at the same cutoff. The PAW datasets are VASP's Ge_d, H_GW, I, O_GW_new and Si, whose projectors are applied in real space on slabs. Structures were converged on r²SCAN+rVV10's own forces, to 0.03 eV/Å unless a doubt says otherwise, by our optimiser, in which a learned potential only chooses the next point, or for some of this step's minima by a preconditioned L-BFGS on DFT's forces alone. Each energy is then a single point from a fresh start, with its total moment held at a whole number. Where a closed shell on a slab had orbitals that polarise easily, or a narrow gap, a start with opposed moments was tried too, and a triplet if that won, if the gap was narrow or, in r²SCAN+rVV10, if one atom had filled and empty levels close together. A molecule with a small gap was tried at other total moments. Other methods began from r²SCAN+rVV10's moments, and on a slab kept an open shell's total. The lowest state is given, and that search can miss a lower one. The values in HSE06-D3(BJ), rev-vdW-DF2 and RPBE are such single points on r²SCAN+rVV10's structures, and not those methods' own minima or saddles. RPBE has no dispersion term, so can put a state that dispersion binds, as it does a large adsorbed molecule, far too high. The values on a finer k-mesh are single points on the same structures. Short launches in RPBE start each run, seed its spins, and print the charges of r²SCAN+rVV10's orbitals, which they then hold still. Their energies and forces, of which VASP can warn, aren't used.", "search": "The radical was set down by rule at the 2 most open sites, and the path was sought in DFT from there, with no wider search. Another path, or another reaction altogether, may exist. For the product, DFT also began from a like step's form, with this step's elements put in and relaxed on a learned potential.", "clusters": "A value “on a cluster” is the slab's in HSE06-D3(BJ), plus the named method's less HSE06-D3(BJ)'s on H2GeI3O, which is cut from each structure around the reacting atoms, with H on its 1 cut bonds. A gas is its own cluster. Those runs are PySCF's, all-electron and scalar-relativistic (X2C), with density fitting and no counterpoise correction. The functionals are in x2c-TZVPPall with added diffuse functions, and the VV10 and rVV10 terms are evaluated on densities that were converged without them. CCSD(T) is on restricted Hartree–Fock orbitals in x2c-TZVPPall, with a frozen core, and without the empty natural orbitals that MP2 and HSE06 hardly fill. MP2 adds those orbitals and the step to x2c-QZVPPall with diffuse functions, without extrapolating. Whatever the cluster leaves out, such as most of a molecule's binding by dispersion, stays the hybrid's. As a test of the cut, the change from r²SCAN+rVV10 to HSE06-D3(BJ) in the reaction energy differs by 0.06 eV between cluster and slab, or 8% of that value. In six other cases, ωB97M-V's values on a cluster lay a mean 0.07 eV (6%) from its values on the whole slab in our DFT code, mostly binding more, and 0.19 eV (25%) for one adsorption.", "zero_point_terms": "They are harmonic, from the vibrations of 6 atoms at and around the reacting bonds, with all the others held. Each is for r²SCAN+rVV10's own states, and needn't suit a method whose value is between others. DFT's are from central differences of 0.03 Å, which soften the turning of an X–H, so that a free H₂'s or HF's reads up to about 200i cm⁻¹. "}, "known_errors": ["This sort of step hasn't been checked against measurements. Where 17 of our saddles' energies from the gas were set against experiments, mostly for small molecules on silicon and metals, r²SCAN+rVV10 was off by 0.38 eV on average (70% of their mean size), and too low in 16. On the same structures the error was 0.30 eV (55%) in rev-vdW-DF2, 0.28 eV (51%) in RPBE. These checks, and any counts of repeated searches, are from calculations in our DFT code, another code. On our DFT code's structures for 81 cases, VASP's barriers and energies differed from that code's by a mean 0.016 eV in r²SCAN+rVV10 (1.4% of their mean size), by 0.009 eV or less in HSE06-D3(BJ) and RPBE (under 1%), and by 0.031 eV in rev-vdW-DF2 (3%). In the 38 quickest of 64 cases that were repeated whole, r²SCAN+rVV10's values differed by a median 0.013 eV (1%). But three of those searches ended with another path or site, and had values up to fourfold, or 1.5 eV, apart.", "In our DFT code, a finer k-mesh moved barriers and reaction energies by under 0.01 eV on average (under 1%), and by 0.17 eV at most.", "Energies are electronic ones, extrapolated to no smearing, with no zero-point, thermal or entropy terms and no spin–orbit coupling. They hold for this slab and coverage, and the slab's size wasn't varied for this case."], "reacting_bonds": {"site_and_mechanism": "at the ligand's I", "bonds_to_form": ["H116–I114"], "bonds_to_break": ["Ge112–I114"]}, "outcome": "No barrier was found along this path. DFT followed it downhill to the reacted state. It starts 0.05 eV below the reactants apart, with the gas's nearest atom 3.0 Å from one of the surface's. The path's largest rise is from the path's end to the products apart.", "values": [{"quantity": "barrier from the path's start to its end", "definition": "No saddle was found, in r²SCAN+rVV10. The other methods didn't test that.", "eV": {"r²SCAN+rVV10": 0.0}}, {"quantity": "largest rise", "definition": "Each method's own largest rise from one state to a later one, between the reactants and the products, among the states that it calculated. In r²SCAN+rVV10 it's from the path's end to the products apart.", "eV": {"r²SCAN+rVV10": 0.36, "CCSD(T) on a cluster": 0.41, "HSE06-D3(BJ)": 0.44, "rev-vdW-DF2": 0.35, "RPBE": 0.0, "ωB97M-V on a cluster": 0.41, "r²SCAN+rVV10 on a finer k-mesh": 0.36}, "agreement": "The slab's 3 methods with dispersion span 0.09 eV, or 25% of r²SCAN+rVV10's value.", "zero_point_term_to_add_eV": {"r²SCAN+rVV10": -0.03}}, {"quantity": "reaction energy", "definition": "The energy of the products apart less that of the reactants apart. It's negative where the step releases energy. The surface after was relaxed from this path's end, and may not be in its lowest form.", "eV": {"r²SCAN+rVV10": -0.66, "CCSD(T) on a cluster": -0.5, "HSE06-D3(BJ)": -0.51, "rev-vdW-DF2": -0.84, "RPBE": -1.19, "ωB97M-V on a cluster": -0.62, "r²SCAN+rVV10 on a finer k-mesh": -0.66}, "agreement": "The slab's 3 methods with dispersion agree on the sign, and span 0.33 eV, or 50% of r²SCAN+rVV10's value. RPBE, without dispersion, has the same sign as r²SCAN+rVV10.", "zero_point_term_to_add_eV": {"r²SCAN+rVV10": 0.11}}, {"quantity": "reaction energy to the lowest product found", "definition": "The same equation's energy, to the lowest product found, which DFT relaxed from a form that this or a like step had reached. This case's series take this value. Its route or site, before it relaxed: on the same anchor, with the GeI₂ and two silanols turned. In it Ge112 is bonded to O98, I113 and I115.", "eV": {"r²SCAN+rVV10": -0.77, "HSE06-D3(BJ)": -0.55, "rev-vdW-DF2": -0.97, "RPBE": -1.2, "r²SCAN+rVV10 on a finer k-mesh": -0.77}, "agreement": "The slab's 3 methods with dispersion agree on the sign, and span 0.42 eV, or 55% of r²SCAN+rVV10's value. RPBE, without dispersion, has the same sign as r²SCAN+rVV10."}, {"quantity": "reaction energy before anything leaves", "definition": "The energy of the path's end less that of the reactants apart.", "eV": {"r²SCAN+rVV10": -1.03, "CCSD(T) on a cluster": -0.91, "HSE06-D3(BJ)": -0.94, "rev-vdW-DF2": -1.19, "RPBE": -1.07, "ωB97M-V on a cluster": -1.03, "r²SCAN+rVV10 on a finer k-mesh": -1.02}, "agreement": "The slab's 3 methods with dispersion agree on the sign, and span 0.25 eV, or 24% of r²SCAN+rVV10's value. RPBE, without dispersion, has the same sign as r²SCAN+rVV10.", "zero_point_term_to_add_eV": {"r²SCAN+rVV10": 0.15}}, {"quantity": "desorption energy of what leaves", "definition": "The energy of the products apart less that of the path's end. It includes the surface's relaxation afterwards, and no barrier to it was searched for.", "eV": {"r²SCAN+rVV10": 0.36, "CCSD(T) on a cluster": 0.41, "HSE06-D3(BJ)": 0.44, "rev-vdW-DF2": 0.35, "RPBE": -0.12, "ωB97M-V on a cluster": 0.41, "r²SCAN+rVV10 on a finer k-mesh": 0.36}, "agreement": "The slab's 3 methods with dispersion agree on the sign, and span 0.09 eV, or 25% of r²SCAN+rVV10's value. RPBE, without dispersion, has the opposite sign to r²SCAN+rVV10.", "zero_point_term_to_add_eV": {"r²SCAN+rVV10": -0.03}}], "notes": ["HSE06-D3(BJ)'s exact exchange is on VASP's coarser grid (PRECFOCK = Fast). "], "states": {"about": "All of these are r²SCAN+rVV10's, unless a key names another method. An atom's number is its place in the cell, and a bonded neighbour is any atom within about 1.3 times the sum of the covalent radii, which at a saddle can be a mere contact. Energies count from the surface before the step, with any arriving gas far away. Stiff vibrations are the harmonic ones above 1300 cm⁻¹, of the atoms around the reacting bonds alone. An atom's moment is that within its Voronoi cell. A slab's gap and edges are those of the whole thin slab at its k-points, surface states and underside included, so they aren't the material's own. Where a molecule has no bound empty level, its LUMO is a state of its box. The dipole is the whole cell's, and is positive where its positive end is on top. Bader's charges are from VASP's smooth valence density, in basins that critic2 found, and in tests lay up to 0.23 e from those of our DFT code (about 6% of Si's, and 10% of H's). ", "in_order": [{"state": "the surface before the step", "is": "a minimum", "lengths_Å": {"Ge112–I114": 2.54}, "bonded_neighbours_Å": {"Ge112": "O98 1.75, I113 2.49, I115 2.49, I114 2.54", "I114": "Ge112 2.54"}, "bader_charges_e": {"Ge112": 1.36, "I114": -0.28}, "gap_eV": {"r²SCAN+rVV10": 3.12, "HSE06-D3(BJ)": 3.88}, "band_edges_from_the_vacuum_eV": {"r²SCAN+rVV10": {"highest_filled": -7.14, "lowest_empty": -4.02}, "HSE06-D3(BJ)": {"highest_filled": -7.61, "lowest_empty": -3.73}}, "dipole_e_Å": 0.23}, {"state": "the arriving gas", "is": "an atom of H", "bonded_neighbours_Å": {"H116": "none"}, "bader_charges_e": {"H116": 0.0}, "moments_muB": {"molecule": 1.0, "H116": 1.0}}, {"state": "the path's start", "is": "no minimum, but the point from which DFT's free relaxation began, as a rule placed it", "energy_eV": -0.05, "lengths_Å": {"H116–I114": 3.01, "Ge112–I114": 2.55}}, {"state": "the path's end", "is": "a minimum", "energy_eV": -1.03, "lengths_Å": {"H116–I114": 1.62, "Ge112–I114": 4.6}, "stiff_vibrations_per_cm": [2274], "bonded_neighbours_Å": {"Ge112": "O98 1.75, I115 2.56, I113 2.57", "I114": "H116 1.62", "H116": "I114 1.62"}, "bader_charges_e": {"Ge112": 1.18, "I114": 0.03, "H116": 0.02}, "moments_muB": {"cell": 1.0, "Ge112": 0.41, "I113": 0.25, "I115": 0.25}, "gap_eV": {"r²SCAN+rVV10": 1.19, "HSE06-D3(BJ)": 1.71}, "dipole_e_Å": 0.2}, {"state": "the surface after the step", "is": "a minimum", "bonded_neighbours_Å": {"Ge112": "O98 1.76, I113 2.59, I115 2.59"}, "bader_charges_e": {"Ge112": 1.24}, "moments_muB": {"cell": 1.0, "Ge112": 0.4, "I113": 0.26, "I115": 0.23}, "gap_eV": {"r²SCAN+rVV10": 1.18, "HSE06-D3(BJ)": 1.7}, "band_edges_from_the_vacuum_eV": {"r²SCAN+rVV10": {"highest_filled": -6.4, "lowest_empty": -5.23}, "HSE06-D3(BJ)": {"highest_filled": -6.72, "lowest_empty": -5.02}}, "dipole_e_Å": 0.13}, {"state": "the leaving gas", "is": "a molecule of HI", "lengths_Å": {"H116–I114": 1.61}, "stiff_vibrations_per_cm": [2342], "bonded_neighbours_Å": {"I114": "H116 1.61", "H116": "I114 1.61"}, "bader_charges_e": {"I114": 0.04, "H116": -0.04}, "homo_lumo_gap_eV": {"r²SCAN+rVV10": 5.61, "HSE06-D3(BJ)": 6.2}}]}, "structures": {"about": "Positions in Å of the reacting groups and the atoms that hold them, with the vacuum along +z. The slab is periodic in its plane, so two bonded atoms may be printed a cell apart. The minima and saddles are r²SCAN+rVV10's.", "the path's start": "O98 1.41 11.30 13.80; Ge112 1.22 10.88 15.49; I113 -1.20 11.06 16.06; I114 2.56 12.69 16.68; I115 2.19 8.64 15.96; H116 4.10 14.76 18.23", "the path's end": "O98 1.24 11.34 13.71; Ge112 1.53 11.42 15.44; I113 -0.78 12.03 16.40; I114 4.52 14.90 15.81; I115 2.35 9.11 16.18; H116 4.78 15.35 14.27"}, "run_times": ["search for the lowest product with the learned potential PET-MAD and D3(BJ), 2 runs (116 to 117 atoms): 547 to 566 s each on 16 vCPUs (AMD EPYC).", "first guesses at the step's saddles with the learned potential PET-MAD and D3(BJ) (117 atoms): 468 s on 16 vCPUs (AMD EPYC).", "relaxations with a learned potential, and not DFT (115 atoms): 29 s on one shared H100.", "checks of the proposed structures with the learned potential PET-MAD and D3(BJ) (117 atoms): 48 s on 8 vCPUs (AMD EPYC).", "single points of a molecule or a capped cluster in HSE06-D3(BJ), ωB97M-V, r²SCAN+rVV10, in a triple-zeta basis, in PySCF, 5 runs (1 to 7 atoms): 4 to 218 s each on 8 vCPUs (AMD EPYC, Intel Xeon).", "CCSD(T) of a molecule or a capped cluster in a triple-zeta basis, with MP2 in a quadruple-zeta one, in PySCF, 3 runs (5 to 7 atoms): 361 to 2,346 s each on 16 vCPUs (AMD EPYC, Intel Xeon).", "CCSD(T) of a molecule or a capped cluster in a triple-zeta basis, with MP2 in a quadruple-zeta one, in PySCF, 2 runs (1 to 2 atoms): 3 to 11 s each on 8 vCPUs (AMD EPYC, Intel Xeon)."]}